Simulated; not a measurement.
{"formula": "RhV2S4", "space_group": "C2/m", "property": "magnetic moments under pressure", "method": {"name": "r²SCAN, from cells of slightly less and more volume with the shape and atoms relaxed, at 0 K", "program": "dft", "known_error": "In our tests of r²SCAN on three strongly magnetic metals, the net moment's fall with pressure was within 12% of the measured one in two of them, but three times too small in YFe₂, and in 29 crystals whose d ln m/d ln V was 1 or more, another meta-GGA found no magnetic order in half, and typically differed by a factor of two in the rest."}, "notes": ["The remaining notes are on the crystal's structure and ground state.", "Without a U, r²SCAN can turn an insulating sulfide or selenide with moments into a metal, as r²SCAN did GaV₄S₈ in our tests, though most such metals had no gap in HSE06 either.", "r²SCAN can give a metal moments that are too large, or that the real one lacks, and can choose the wrong order."], "caution": "The crystal's structure or ground state is in some doubt; see the notes after the results.", "values": {"log_moment_slope_with_log_volume": 1.49, "hydrostatic_bulk_modulus_GPa": 94.7}, "structure": {"cell": {"a": 12.299, "b": 3.403, "c": 5.955, "beta": 115.83}, "sites": [["Rh", "2a", 0, 0, 0], ["V", "4i", 0.2628, 0, 0.3006], ["S", "4i", 0.113, 0, 0.4448], ["S", "4i", 0.3643, 0, 0.0212]], "relaxed_in": "r²SCAN", "starting_structure": "a calculated one, made by putting other elements into a structure from the Materials Project or the Crystallography Open Database and relaxing it with the learned potential PET-OMat"}, "ground_state": {"method": "r²SCAN", "program": "dft", "energy_above_hull_meV_per_atom": 43, "magnetic_order": "antiferromagnetic"}, "notes_on_the_results": {"notes": ["With 2% less and more volume (steps of 0.02 in ln V), and the shape and atoms relaxed, in the same magnetic order, the pressure changes by +1.99 and −1.80 GPa, which is a bulk modulus of 94.7 GPa. Each 1% of volume changes a by 0.30%, b by 0.37% and c by 0.36%, and the angles too.", "The integral of the spin density's size, which is 0.61 μB per atom, changes by −3.02% when squeezed and by +2.95% when stretched, so d ln m/d ln V is 1.49.", "The remaining notes are on the crystal's structure and ground state.", "A non-collinear magnetic order, of which none was calculated, is likely to be lower.", "In its magnetic order, a distortion strains the crystal by up to 0.2% and shifts atoms by up to 0.02 Å, which is averaged out in the structure that is given."]}, "run_times": {"this_property": ["r²SCAN relaxation in a fixed cell, 9 runs (14 atoms, 448 k-points, spin-polarised): from 41 s (2 steps) to 95 s (5 steps) on 16 vCPUs (AMD EPYC), summing to 10 min."]}}